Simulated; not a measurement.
{"formula": "Rb3IrF6", "space_group": "C2/m", "property": "Mössbauer parameters", "of": {"nucleus": "193Ir"}, "method": {"name": "r²SCAN", "program": "dft", "known_error": "These runs use's own PAW data, which differ from the ground state's."}, "notes": ["Spin–orbit coupling is left out, which can move the gradients at and beside Ir. In our tests it moved some heavy elements' by next to nothing, and Bi's in Bi₂Se₃ by over half.", "The remaining notes are on the crystal's structure and ground state.", "In our tests on compounds of Rh, Ir, Pd, Pt or Au with oxygen or a halogen, the gap in r²SCAN was typically 30 to 50% narrower than HSE06's, which may itself be too wide.", "With spin–orbit coupling a gap in r²SCAN is usually too narrow, so it needn't be nearer the real one than the gap without."], "values": {"sites": {"Ir": {"isomer_shift_mm_per_s": -3.07, "quadrupole_splitting_mm_per_s": 0.24, "Vzz_1e21_V_per_m2": 1.51, "asymmetry": 0.42, "Vzz_axis": "at 62° to its shortest bond (to F)"}}}, "structure": {"cell": {"a": 10.799, "b": 6.222, "c": 6.692, "beta": 122.85}, "sites": [["Rb", "2a", 0, 0, 0], ["Rb", "4i", 0.2358, 0, 0.7284], ["Ir", "2d", 0, 0.5, 0.5], ["F", "4i", 0.2945, 0, 0.2029], ["F", "8j", 0.0537, 0.2738, 0.3437]], "relaxed_in": "r²SCAN", "starting_structure": "a calculated one from the Open Quantum Materials Database"}, "ground_state": {"method": "r²SCAN", "program": "dft", "energy_above_hull_meV_per_atom": 10, "magnetic_order": "none"}, "notes_on_the_results": {"notes": ["The parameters are for atoms at rest. Velocities are for the γ ray of 73 keV. The splitting has the sign of eQVzz, for the ground level's tabulated quadrupole moment Q of +751 mb (Stone, IAEA, INDC(NDS)-0833, 2021).", "By Löwdin's projections in the DFT code, Ir's d orbitals hold 7.16 electrons, and dxy + dx²−y² − (dxz + dyz)/2 − dz² is +0.08, with z along the axis of Vzz. These counts move charge from anions to cations, so they compare only between sites with like neighbours, and to about 0.03 electron. A positive imbalance makes Vzz more positive, but uneven p orbitals, which aren't counted, often outweigh it.", "The isomer shift is against Ir metal, from the density at the nucleus by a straight line that is fitted to the measured shifts of 7 sites. So few sites make the known error itself unsure, and five of them are complex ions, which we calculated in salts of our own choice.", "The remaining notes are on the crystal's structure and ground state.", "The crystal's relaxation began in space group P-1 with 10 atoms in the primitive cell, and ended within 0.03 Å of the higher symmetry of space group C2/m."]}, "run_times": {"this_property": ["r²SCAN single point with electric field gradients (10 atoms, 6×6×6 k-mesh): 55 s on 4 vCPUs (Intel Xeon).", "r²SCAN single point (10 atoms, 6×6×6 k-mesh): 12 s on 16 vCPUs (Intel Xeon).", "Together these used 6.9 vCPU-minutes."]}}